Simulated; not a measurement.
{"formula": "Li2SeO4", "space_group": "R-3", "property": "lattice thermal conductivity", "of": {"temperature_K": 600}, "method": {"name": "the phonons' Boltzmann equation with three-phonon, four-phonon and isotope scattering, and wave-like tunnelling between branches, on forces from r²SCAN", "program": "The DFT code, phono3py 4.13 and FourPhonon 1.3, with our own scripts for the force constants", "known_error": "In our test of r²SCAN near 300 K on 7 crystals with such strongly damped phonons, it was typically a factor of 1.4 from the measured value, and mostly too low."}, "notes": ["The conductivity is a mean over directions, for the perfect lattice as it is at 0 K, whether or not that survives to this temperature.", "The force constants were fitted to the forces in 48 randomly displaced supercells, with Born charges found by perturbation theory with r²SCAN.", "The strongest bonds set the cubic forces' share, which says little of a loosely held atom.", "The carriers' medians are weighted by the heat that each mode carries, and that of the free path needn't be the product of the other two. These medians follow whichever modes still carry the heat, so more scattering can raise them.", "Branches are counted from the lowest at each wavevector.", "The phonons' mesh has 135 wavevectors, and a listed mode's share of the heat is that of all its equivalent wavevectors together. The modes nearest Γ also stand for the longer waves that the mesh misses, so their shares, and those of the lowest frequencies, depend on the mesh. The four-phonon rates are sampled at random, so the lifetime and share of a mode that is scattered mostly that way can be far off.", "Tunnelling between branches is in the conductivity, and is left out of the shares of the heat and of the medians.", "An element's sites are numbered in the order in which the structure lists them.", "Wavevectors q are in the reciprocal axes of the conventional cell. After ≡ comes the shortest equivalent one.", "The remaining notes are on the crystal's structure and ground state.", "The gap in r²SCAN is typically 20 to 30% too narrow, by our tests."], "caution": "Some of these results are doubtful; see the notes after them.", "values": {"conductivity_W_per_m_K": 2.2, "conductivity_by_axis_W_per_m_K": {"a": 1.9, "b": 1.9, "c": 2.8}, "isotopically_pure_conductivity_W_per_m_K": 2.2, "conductivity_in_100_nm_grains_W_per_m_K": 1.9, "conductivity_by_axis_within_one_100_nm_grain_W_per_m_K": {"a": 1.6, "b": 1.6, "c": 2.4}, "frequency_below_which_heat_is_carried_in_100_nm_grains_cm-1": {"50%": 49, "90%": 160}, "percent_of_heat_by_the_lowest_three_branches_in_100_nm_grains": 72, "lattice_thermal_diffusivity_mm2_per_s": 0.72, "isochoric_heat_capacity_MJ_per_m3_K": 2.98, "heat_carriers": {"median_free_path_nm": 18, "median_speed_km_per_s": 2.5, "median_lifetime_ps": 6.7, "percent_of_heat_capacity_that_carries_half_the_heat": 0.5}, "frequency_below_which_heat_is_carried_cm-1": {"50%": 44, "90%": 117}, "percent_of_heat_by_frequency_cm-1": {"0 to 50": 61, "50 to 100": 26, "100 to 150": 5, "150 to 200": 2, "200 to 250": 1, "250 to 300": 0, "over 300": 5}, "percent_of_heat_by_branch": {"1": 29, "2": 31, "3": 17, "4": 2, "5": 1, "6": 2, "7 to 126": 17}, "modes_that_carry_the_most_heat": [{"branch": 1, "at": "q = (1/3, 0, 0)", "equivalent_wavevectors": 6, "frequency_cm-1": 21, "speed_km_per_s": 2.5, "lifetime_ps": 22, "percent_of_heat": 6.6}, {"branch": 3, "at": "q = (1/3, 0, 0)", "equivalent_wavevectors": 6, "frequency_cm-1": 44, "speed_km_per_s": 4.4, "lifetime_ps": 6.8, "percent_of_heat": 6.3}, {"branch": 2, "at": "q = (1/3, 0, 0)", "equivalent_wavevectors": 6, "frequency_cm-1": 23, "speed_km_per_s": 2.5, "lifetime_ps": 19, "percent_of_heat": 5.7}, {"branch": 2, "at": "q = (0, 1/3, 1/5)", "equivalent_wavevectors": 6, "frequency_cm-1": 35, "speed_km_per_s": 2.9, "lifetime_ps": 12, "percent_of_heat": 3.9}, {"branch": 2, "at": "q = (1/3, 0, 1/5)", "equivalent_wavevectors": 6, "frequency_cm-1": 36, "speed_km_per_s": 3.0, "lifetime_ps": 11, "percent_of_heat": 3.8}, {"branch": 1, "at": "q = (0, 1/3, 1/5)", "equivalent_wavevectors": 6, "frequency_cm-1": 30, "speed_km_per_s": 2.6, "lifetime_ps": 14, "percent_of_heat": 3.8}, {"branch": 3, "at": "q = (0, 1/3, 1/5)", "equivalent_wavevectors": 6, "frequency_cm-1": 56, "speed_km_per_s": 4.3, "lifetime_ps": 4.1, "percent_of_heat": 3.0}, {"branch": 1, "at": "q = (1/3, 0, 1/5)", "equivalent_wavevectors": 6, "frequency_cm-1": 28, "speed_km_per_s": 2.4, "lifetime_ps": 13, "percent_of_heat": 3.0}], "heat_capacity_weighted_anharmonic_linewidth_percent_of_frequency": 5.8, "that_linewidth_without_four_phonon_scattering_percent": 3.3, "cubic_forces_at_classical_thermal_displacements_percent_of_harmonic": 25, "four_phonon_percent_of_heat_carrying_phonons_scattering": 28, "tunnelling_percent_of_conductivity": 35}, "structure": {"cell": {"a": 13.954, "c": 9.306}, "sites": [["Li", "18f", 0.0163, 0.2081, 0.0856], ["Li", "18f", 0.0196, 0.212, 0.4154], ["Se", "18f", 0.0147, 0.2126, 0.7503], ["O", "18f", 0.0039, 0.3244, 0.7486], ["O", "18f", 0.0786, 0.2086, 0.8967], ["O", "18f", 0.0812, 0.2094, 0.606], ["O", "18f", 0.1042, 0.215, 0.2501]], "relaxed_in": "r²SCAN", "starting_structure": "a measured one from the Crystallography Open Database"}, "ground_state": {"method": "r²SCAN", "program": "dft", "energy_above_hull_meV_per_atom": 0, "magnetic_order": "none"}, "notes_on_the_results": {"notes": ["The conductivity would be 30% higher without four-phonon scattering, and unchanged in the relaxation-time approximation.", "Our own correction for the longest sound waves, which phono3py's mesh samples poorly, gives 12% of the conductivity.", "The grains' walls are taken to scatter every phonon. The conductivity in grains includes 0.76 W/(m K) of tunnelling, which was calculated again with the walls' scattering added to the modes' widths. The values by axis within one grain include tunnelling.", "Tunnelling isn't calculated again for the mean values without four-phonon scattering and with one isotope of each element, but is held at 0.76 W/(m K).", "By the fitted force constants, the lowest optical mode at Γ is 69 cm⁻¹, moving the atoms mostly perpendicular to c, with 51% of its kinetic energy on O (16% on O3 and 13% on O2) and 45% on Se; and the lowest mode of the waves that double the cell, at q = (0, 1/2, 1) ≡ (1/2, 1/2, 0), is 40 cm⁻¹, moving the atoms mostly perpendicular to c, with 49% of its kinetic energy on Se and 43% on O (11% on O3 and 11% on O4). Under 40 cm⁻¹ the fit can be off by tens of cm⁻¹, and can hide a weak instability. A mode can be low because its atoms are heavy, so these shares needn't show which atom is held most loosely.", "At 600 K its phonons are strongly damped. Heat then also shifts their frequencies, which is left out, and can change the value by a third or more.", "A separate calculation of its harmonic spectrum, by frozen waves, found no imaginary mode at its own wavevectors."]}, "run_times": {"this_property": ["Drawing of randomly displaced supercells: 4 s on 4 vCPUs (AMD EPYC).", "r²SCAN single point, 52 runs: from 7 s (168 atoms, 2 k-points) to 87 s (210 atoms, 4 k-points) on 16 vCPUs, summing to 27 min.", "r²SCAN DFPT permittivity and Born charges with their ground state (42 atoms, 3×3×3 k-mesh, further k-points of its own for the field's response): 48 s on 16 vCPUs (Intel Xeon).", "phono3py and FourPhonon, phonon Boltzmann transport with three-phonon scattering and randomly sampled four-phonon processes, after a fit of force constants to given forces (42 atoms, 135 three-phonon q-points): 13 min on 16 vCPUs (AMD EPYC).", "Together these used 11 vCPU-hours."]}}